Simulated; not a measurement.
{"formula": "Pd14InTe", "space_group": "P4/mmm", "property": "relaxed structure and formation energy", "method": {"name": "r²SCAN", "program": "dft", "known_error": "On alloys and other crystals with few anions or none in our tests, it missed measured formation enthalpies by 0.05 eV per atom and volumes by 1.5% on average. Its competing phases and elements may have used any of our builds. Put on one zero, their energies agreed within 0.13 meV per atom in nine of ten, but about one magnetic run in fifty ended in another state."}, "notes": ["A learned potential took the relaxation's first steps, and DFT finished it. No distortion of lower symmetry was looked for, except any that an order of spins or orbitals brings, so the crystal may be unstable against one.", "The values with spin–orbit coupling rest on a further run, with no atom moved. All the others leave it out.", "The hull is built from a list of measured and predicted phases of these elements, in the same method. Most of those were relaxed by a learned potential and then loosely by DFT, which in a few left the potential's cell as it was.", "In our tests the cohesive energies of 22 transition metals missed by 0.4 eV per atom on average, and a compound carries its elements' errors in proportion.", "The states at the Fermi level are averaged over about 0.1 eV.", "A label such as Pd1 counts that element's sites, in the structure's order.", "Our list of phases has no other structure of this formula, so none was compared."], "values": {"formation_energy_eV_per_atom": -0.186, "energy_above_hull_meV_per_atom": 22, "cohesive_energy_eV_per_atom": 4.07, "band_gap_eV": 0.0, "states_at_fermi_level_per_eV_per_atom": 0.86, "unenhanced_sommerfeld_coefficient_mJ_per_K2_per_mol_of_atoms": 2.03, "density_g_per_cm3": 11.56, "volume_Å3_per_atom": 15.55, "magnetic_order": "none", "formation_energy_with_spin_orbit_eV_per_atom": -0.183, "band_gap_with_spin_orbit_eV": 0.0, "states_at_fermi_level_with_spin_orbit_per_eV_per_atom": 0.87, "dimensions_of_bonding": 3, "is_polar": false, "nearest_neighbours_Å": {"Pd–Pd": 2.76, "Pd–Te": 2.78, "Pd–In": 2.79}, "neighbours": {"Pd1, Pd2 and Pd4": "12 Pd at 2.76 to 2.86 Å [cuboctahedron]", "Pd3": "8 Pd at 2.78 Å, 2 In at 2.86 Å and 2 Te at 2.86 Å", "Pd5": "10 Pd at 2.76 to 2.87 Å, 1 Te at 2.78 Å and 1 In at 2.79 Å", "In": "12 Pd (8 at 2.79 and 4 at 2.86 Å) [cuboctahedron]", "Te": "12 Pd (8 at 2.78 and 4 at 2.86 Å) [TePd₁₂ cuboctahedron]"}, "lowest_mixture_of_other_formulas": [{"formula": "Pd8In", "space_group": "I4/mmm", "share_of_atoms": 0.562, "formation_energy_eV_per_atom": -0.231, "structure_is_from": "Alexandria"}, {"formula": "Pd5Te", "space_group": "C2/m", "share_of_atoms": 0.375, "formation_energy_eV_per_atom": -0.208, "structure_is_by_analogy": true}, {"formula": "Pd", "share_of_atoms": 0.062}], "energy_above_that_mixture_meV_per_atom": 22}, "structure": {"cell": {"a": 5.721, "c": 7.605}, "sites": [["Pd", "1a", 0, 0, 0], ["Pd", "1c", 0.5, 0.5, 0], ["Pd", "2e", 0, 0.5, 0.5], ["Pd", "2f", 0, 0.5, 0], ["Pd", "8r", 0.2504, 0.2504, 0.2482], ["In", "1b", 0, 0, 0.5], ["Te", "1d", 0.5, 0.5, 0.5]], "relaxed_in": "r²SCAN", "before_relaxation": {"source": "a calculated one from the Alexandria database", "space_group": "P4/mmm", "cell": {"a": 5.781, "c": 7.672}, "sites": [["Pd", "1a", 0, 0, 0], ["Pd", "1c", 0.5, 0.5, 0], ["Pd", "2e", 0, 0.5, 0.5], ["Pd", "2f", 0, 0.5, 0], ["Pd", "8r", 0.2507, 0.2507, 0.2483], ["In", "1b", 0, 0, 0.5], ["Te", "1d", 0.5, 0.5, 0.5]]}}, "notes_on_the_results": {"notes": ["The formation energy is relative to fcc Pd (ferromagnetic in r²SCAN, unlike the real metal; the moments lower that metal by about 10 meV per Pd atom), tetragonal In and trigonal Te.", "The relaxed crystal is itself among the listed phases, one from Alexandria.", "No lower state came from starting with parallel or opposed spins."]}, "run_times": {"relaxation_and_ground_state": ["The learned potential PET-MAD, first guess at the structure, which DFT may not use (16 atoms): 17 s on 4 vCPUs (AMD EPYC).", "r²SCAN single point, 13 runs (16 atoms): from 14 s (150 k-points, light settings) to 63 s (150 k-points, spin-polarised, light settings) on 4 vCPUs, summing to 6.7 min.", "r²SCAN single point, 9 runs: from 16 s (16 atoms, 150 k-points, spin-polarised, light settings) to 50 s (32 atoms, 72 k-points, spin-polarised, light settings) on 16 vCPUs, summing to 4.2 min.", "r²SCAN relaxation (16 atoms, 150 k-points, 5 steps): 18 s on 16 vCPUs (Intel Xeon).", "r²SCAN single point with band energies (16 atoms, 245 k-points, bands at 90 k-points): 9 s on 16 vCPUs (AMD EPYC).", "r²SCAN single point with density of states (16 atoms, 72 k-points, 576-point k-mesh for the density of states): 13 s on 16 vCPUs (Intel Xeon).", "r²SCAN+SOC single point with density of states (16 atoms, 72 k-points, 576-point k-mesh for the density of states): 23 s on 16 vCPUs (AMD EPYC).", "Together these used 1.9 vCPU-hours."]}}